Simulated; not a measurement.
{"formula": "YRu2Ga2", "space_group": "I4/mmm", "property": "optical response and colour of a metal", "method": {"name": "r²SCAN", "program": "dft", "known_error": "In our tests on 21 metals, its reflectance near 633 nm missed the measured one by 4 percentage points in the median, but by 19 to 28 in copper, TiN and AuAl₂, and in an earlier test by 38 in VN."}, "notes": ["The spectrum is that of independent particles, without local fields or spin–orbit coupling. The free electrons' damping isn't calculated, but taken as 0.1 eV. The transitions between bands are smeared by 0.1 eV, and their lifetimes, which would smooth peaks and dips, are left out.", "A reflectance is a flat surface's at normal incidence, and the colour is that of its mirror reflection in daylight. They and ε are means over polarisations. The film is free-standing and has that mean ε, and the sunlight is AM1.5G. The sphere is far smaller than the wavelength, and a value for a range is a mean over photon energy.", "These are the figures of the magnetic order that is given, and can change much with that order. The plasma energy and colour can be far off if the moments are false.", "The lowest plasmon is taken as the first energy at which ε₁ rises through zero with an ε₂ under 2, or under 5 if that zero is sharp. The strongest peak of energy loss can lie far higher. Over 8 eV ε₁ often grazes zero, so the plasmon can be many eV wide, and another zero could have counted. Its energy hasn't been tested against measurement.", "The remaining notes are on the crystal's structure and ground state.", "r²SCAN can give a metal moments that are too large, or that the real one lacks, and can choose the wrong order."], "caution": "The crystal's structure or ground state is in some doubt; see the notes after the results.", "values": {"unscreened_plasma_energy_of_free_electrons_eV": 4.38, "least_unscreened_plasma_energy_over_polarisations_eV": 2.0, "polarisation_of_plasmon_and_onset": "across c", "lowest_plasmon_eV": 15.21, "interband_onset_eV": null, "reflectance_percent": {"450 nm": 56, "550 nm": 59, "633 nm": 58, "650 nm": 58}, "permittivity_at_633_nm": {"ε1": -1.7, "ε2": 28}, "interband_ε2": {"0.5 eV": 50, "0.75 eV": 37, "1 eV": 25, "1.25 eV": 24, "1.5 eV": 25, "2 eV": 27, "3 eV": 10, "5 eV": 6.8}, "plasmonic_quality_−ε1/ε2_at_633_nm": 0.06, "colour_CIELAB": {"L*": 81, "a*": -1, "b*": 2, "C*": 2}, "sunlight_absorbed_by_an_opaque_piece_percent": 39, "daylight_through_a_10_nm_film_percent": 20, "width_of_hyperbolic_range_eV": 0.0, "absorption_of_a_small_sphere_in_water_um2_per_um3": {"400 to 700 nm": 17, "700 to 1350 nm": 4.8}, "mean_interband_ε2_from_800_to_2500_nm": 31}, "structure": {"cell": {"a": 3.971, "c": 22.41}, "sites": [["Y", "4e", 0, 0, 0.1263], ["Ru", "4d", 0, 0.5, 0.25], ["Ru", "4e", 0, 0, 0.4333], ["Ga", "4c", 0, 0.5, 0], ["Ga", "4e", 0, 0, 0.3212]], "relaxed_in": "r²SCAN", "starting_structure": "a calculated one from the Alexandria database"}, "ground_state": {"method": "r²SCAN", "program": "dft", "energy_above_hull_meV_per_atom": 42, "magnetic_order": "ferromagnetic", "kind_of_order_is_decided_in_this_method": false}, "notes_on_the_results": {"notes": ["The free electrons' plasma energy is 4.38 eV (5.2 across c and 2.0 along c). The plasmon is given for light polarised across c, where the crystal conducts best. That polarisation's ε₁ first rises through zero at 3.76 eV, but with an ε₂ of 8.0 that is too damped to count as a plasmon. The lowest zero that is sharp, or has little loss, is the plasmon at 15.21 eV.", "For light polarised across c, the ε₂ of the transitions between bands is already over 1 at 0.3 eV, the lowest energy that is looked at, so no onset is given. A clear window, in which it stays under 1 just above the plasmon, is looked for only where the plasmon lies under 5 eV.", "At 633 nm, by axis, ε is −2.7 + 16i across c and 0.12 + 51i along c. Depending on the polarisation, it reflects 53% across c and 68% along c, a contrast of 14 points by the unrounded values.", "The absorption of a small sphere of it in water has no strong, clear peak between 0.5 and 5 eV, but rises to 66 μm² per μm³ by 5 eV. The sphere's plasmon needs ε₁ near −3.5 and a small ε₂.", "From 0.3 eV, the lowest energy that is looked at, to 1.95 eV, ε₁ is negative for one polarisation and positive for another, and that is the widest of several such stretches. But to count as hyperbolic it has to be larger in size than ε₂ in both, and no such range is 0.05 eV wide. Within that stretch it comes nearest at 0.95 eV, where ε is −23 + 31i across c and 17 + 22i along c.", "The remaining notes are on the crystal's structure and ground state.", "The magnetic order is undecided, since the lowest states are too close to rank with confidence.", "The ground state leaves out spin–orbit coupling, which is strong on Ru, and can change or remove the moments, and with them the order and any gap."]}, "run_times": {"this_property": ["r²SCAN single point with independent-particle optics (10 atoms, 784 k-points, 392-point k-mesh for the optics, 158 bands, k·p interpolation between the k-points, spin-polarised): 81 s on 16 vCPUs (AMD EPYC)."]}}